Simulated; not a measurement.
{"formula": "La6SiTe5", "space_group": "C2/m", "property": "relaxed structure and formation energy", "method": {"name": "r²SCAN+rVV10", "program": "dft"}, "notes": ["A learned potential took the relaxation's first steps, and DFT finished it. No distortion of lower symmetry was looked for, except any that an order of spins or orbitals brings, so the crystal may be unstable against one.", "The values with spin–orbit coupling rest on a further run, with no atom moved. All the others leave it out.", "The hull is built from a list of measured and predicted phases of these elements, in the same method. Most of those were relaxed by a learned potential and then loosely by DFT, which in a few left the potential's cell as it was.", "The states at the Fermi level are averaged over about 0.1 eV.", "A label such as La1 counts that element's sites, in the structure's order.", "The formation energy is relative to double hcp La, diamond Si and trigonal Te.", "Our list of phases has no other structure of this formula, so none was compared."], "structure": {"cell": {"a": 7.881, "b": 13.631, "c": 7.888, "beta": 109.33}, "sites": [["La", "4i", 0.2323, 0, 0.7608], ["La", "8j", 0.234, 0.1562, 0.2345], ["Si", "2a", 0, 0, 0], ["Te", "2d", 0, 0.5, 0.5], ["Te", "4g", 0, 0.3345, 0], ["Te", "4h", 0, 0.1736, 0.5]], "relaxed_in": "r²SCAN+rVV10", "before_relaxation": {"source": "a calculated one from the Alexandria database", "space_group": "C2/m", "cell": {"a": 7.901, "b": 13.663, "c": 7.902, "beta": 109.35}, "sites": [["La", "4i", 0.2315, 0, 0.761], ["La", "8j", 0.2342, 0.1564, 0.2349], ["Si", "2a", 0, 0, 0], ["Te", "2d", 0, 0.5, 0.5], ["Te", "4g", 0, 0.3346, 0], ["Te", "4h", 0, 0.1734, 0.5]]}}, "values": {"formation_energy_eV_per_atom": -1.728, "energy_above_hull_meV_per_atom": 0, "cohesive_energy_eV_per_atom": 5.29, "band_gap_eV": 0.0, "states_at_fermi_level_per_eV_per_atom": 0.52, "unenhanced_sommerfeld_coefficient_mJ_per_K2_per_mol_of_atoms": 1.23, "density_g_per_cm3": 6.23, "volume_Å3_per_atom": 33.32, "magnetic_order": "none", "formation_energy_with_spin_orbit_eV_per_atom": -1.724, "band_gap_with_spin_orbit_eV": 0.0, "states_at_fermi_level_with_spin_orbit_per_eV_per_atom": 0.52, "dimensions_of_bonding": 3, "is_polar": false, "nearest_neighbours_Å": {"La–Si": 3.02, "La–Te": 3.22}, "neighbours": {"La1": "1 Si at 3.03 Å and 5 Te (2 at 3.23, 2 at 3.27 and 1 at 3.40 Å)", "La2": "1 Si at 3.02 Å and 5 Te at 3.22 to 3.36 Å", "Si": "6 La (4 at 3.02 and 2 at 3.03 Å) [octahedron]", "Te1": "6 La (4 at 3.23 and 2 at 3.40 Å)", "Te2": "6 La (2 at 3.22, 2 at 3.23 and 2 at 3.24 Å)", "Te3": "6 La (2 at 3.22, 2 at 3.27 and 2 at 3.36 Å)"}, "lowest_mixture_of_other_formulas": [{"formula": "La4SiTe3", "space_group": "P2/c", "share_of_atoms": 0.667, "formation_energy_eV_per_atom": -1.651, "structure_is_by_analogy": true}, {"formula": "LaTe", "space_group": "Fm-3m", "share_of_atoms": 0.333, "formation_energy_eV_per_atom": -1.842, "structure_is_from": "the Materials Project"}], "energy_above_that_mixture_meV_per_atom": -14}, "notes_on_the_results": {"notes": ["Through its 5 Te, each La shares edges with 8 La, and corners with 9 La (La–Te–La 82 to 180°). That count leaves out Si.", "The relaxed crystal is itself among the listed phases, one from Alexandria.", "No lower state came from starting with parallel or opposed spins."], "on_the_method": {"known_error": "On compounds with a large volume per atom in our tests, it missed measured formation enthalpies by 0.06 eV per atom and volumes by 1.7% on average. Its competing phases and elements may have used any of our builds. Put on one zero, their energies agreed within 0.13 meV per atom in nine of ten, but about one magnetic run in fifty ended in another state."}}, "run_times": {"relaxation_and_ground_state": ["The learned potential PET-MAD, first guess at the structure, which DFT may not use (12 atoms): 12 s on 4 vCPUs (AMD EPYC).", "r²SCAN+rVV10 single point (12 atoms, 3×3×3 k-mesh, spin-polarised): 29 s on 4 vCPUs (AMD EPYC).", "r²SCAN+rVV10 single point, 11 runs: from 9 s (12 atoms, 84 k-points, light settings) to 26 s (12 atoms, 84 k-points, spin-polarised, light settings) on 16 vCPUs (AMD EPYC), summing to 2.9 min.", "r²SCAN+rVV10 relaxation (12 atoms, 96 k-points, 4 steps): 18 s on 16 vCPUs (AMD EPYC).", "r²SCAN+rVV10 single point with band energies (12 atoms, 5×5×5 k-mesh, bands at 189 k-points): 22 s on 16 vCPUs (AMD EPYC).", "r²SCAN+rVV10 single point with density of states (12 atoms, 60 k-points, 480-point k-mesh for the density of states): 18 s on 16 vCPUs (AMD EPYC).", "r²SCAN+rVV10+SOC single point with density of states (12 atoms, 60 k-points, 480-point k-mesh for the density of states): 80 s on 16 vCPUs (AMD EPYC).", "Together these used 85 vCPU-minutes."]}}